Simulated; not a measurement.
{"formula": "Ca2Pt3Ga", "space_group": "R-3m", "property": "plasma frequency and Fermi velocity", "method": {"name": "r²SCAN", "program": "The DFT code and BoltzTraP2 26.3.1", "known_error": "In our tests on 28 metals, its plasma frequencies missed the measured ones by 13% in the median and were mostly too high, most of all in the magnets Fe and FeSn, at 1.7 and 2.6 times the measured."}, "notes": ["BoltzTraP2 interpolated the bands from 231 irreducible k-points. The sums over the Fermi surface are at 300 K, without spin–orbit coupling. The plasma frequency is Drude's, unscreened. All electrons are taken to have one mean free path λ, which isn't calculated. Correlations that make electrons heavier are left out."], "structure": {"cell": {"a": 5.58, "c": 12.347}, "sites": [["Ca", "6c", 0, 0, 0.375], ["Pt", "9d", 0.5, 0, 0.5], ["Ga", "3a", 0, 0, 0]], "relaxed_in": "r²SCAN", "starting_structure": "a calculated one from the Alexandria database"}, "values": {"plasma_frequency_eV": 4.18, "rms_fermi_velocity_1e5_m_per_s": 5.76, "resistivity_times_mean_free_path_1e-16_ohm_m2": 17.0, "lowest_plasma_frequency_eV": 4.05, "highest_plasma_frequency_eV": 4.42, "resistivity_times_mean_free_path_along_best_axis_1e-16_ohm_m2": 15.0, "resistivity_times_mean_free_path_along_worst_axis_1e-16_ohm_m2": 18.2}, "ground_state": {"method": "r²SCAN", "program": "dft", "energy_above_hull_meV_per_atom": 0, "magnetic_order": "none"}, "notes_on_the_results": {"notes": ["The plasma frequency is 4.05 eV in the ab plane and 4.42 along c, with a root mean square of 4.18. On their own k-mesh, these sums have 0.37 states per eV and atom at the Fermi level.", "The resistivity times λ is 18.2 × 10⁻¹⁶ Ω m² in the ab plane and 15.0 along c, with a harmonic mean of 17.0."]}, "run_times": {"this_property": ["r²SCAN single point with band energies, 2 runs (6 atoms, 500 k-points): 13 s (bands at 85 k-points) and 20 s (bands at 231 k-points) on 4 vCPUs (AMD EPYC).", "r²SCAN single point with band energies (6 atoms, 500 k-points, bands at 320 k-points): 6 s on 16 vCPUs (AMD EPYC).", "BoltzTraP2, band interpolation and Boltzmann transport, 2 runs (6 atoms, 5 bands): 6 s (231 irreducible k-points) and 7 s (85 irreducible k-points) on 4 vCPUs (AMD EPYC).", "Together these used 4.7 vCPU-minutes."]}}